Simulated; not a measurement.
{"formula": "Cu2BeSiSe4", "space_group": "I-42m", "property": "point defect", "of": {"defect": "F on Se's site"}, "method": {"name": "r²SCAN supercell at one k-point, searched from several starting structures in PBEsol, corrected for its size, and set against HSE06's band edges", "program": "VASP 6.6.1, with our DFT code for the band edges and the permittivity, and pydefect 0.10.1 for the correction"}, "notes": ["Charges from +1 to −3 were calculated, in a supercell of 48 atoms whose images lie 10.1 Å apart. There, at one mean-value k-point, away from Γ, VASP relaxed 19 defect structures with PBEsol, and then, with r²SCAN, the best at each charge that the defect held. A relaxation stops, often at its first step in the second functional, once it is predicted to gain under 4 meV more in the first or 8 meV in the second, and that gain is counted. One that runs out of steps may have up to 50 meV left. The size correction (after Kumagai and Oba) uses a static permittivity of 9.5 to 10.0 by axis.", "F₂ is taken as no richer than at 1000 K and 1 bar, and all else is at 0 K.", "The remaining notes are on the crystal's structure and ground state.", "Another structure of this formula, one from our own calculations in space group I-4, lies 34 meV per atom below the crystal.", "r²SCAN puts Cu's and Ag's filled d levels too high, so such a compound's gap is typically 0.6 to 1.1 eV too narrow, and can close."], "caution": "Some of these results are doubtful; see the notes after them.", "structure": {"cell": {"a": 5.312, "c": 11.176}, "sites": [["Cu", "4d", 0, 0.5, 0.25], ["Be", "2a", 0, 0, 0], ["Si", "2b", 0, 0, 0.5], ["Se", "8i", 0.247, 0.247, 0.1187]], "relaxed_in": "r²SCAN", "starting_structure": "a calculated one, made by putting other elements into a structure from the Materials Project or the Crystallography Open Database and relaxing it with the learned potential PET-OMat"}, "values": {"host_band_gap_eV": 1.7, "stable_charges": [1, -1], "transition_levels": [{"charges": "+1/-1", "above_valence_band_eV": 0.49, "below_conduction_band_eV": 1.21}], "formation_energy_with_fermi_level_at_valence_band_top_eV": {"+1": 1.54, "-1": 2.52, "-2": 4.5, "-3": 6.58}, "formation_energy_with_fermi_level_in_mid_gap_eV": 1.67, "growth_for_these_energies": {"favours_the_defect": "most", "chemical_potentials_from_elements_at_0_K_eV": {"F": -4.63, "Se": -0.62}, "in_equilibrium_with": ["the phases into which the crystal would decompose, in its place", "solid BeSe from the Materials Project", "solid Cu₄Si from our own calculations", "solid Cu₃SiSe₄ from OQMD", "solid SiSe₂ (structure by analogy)", "solid BeF₂ from the Materials Project"]}}, "ground_state": {"method": "r²SCAN", "program": "our DFT code", "energy_above_hull_meV_per_atom": 37, "magnetic_order": "none"}, "notes_on_the_results": {"notes": ["Aligned by the mean electrostatic potential, HSE06's valence-band top lies 0.59 eV below r²SCAN's, and its conduction-band bottom 0.10 eV above r²SCAN's, whose gap is 1.00 eV with the supercell's settings. Unless it is said below, a deep level stays put while those edges move, so its depth changes by that edge's shift.", "The level (+1/−1) takes more than one electron at once (negative U), and there the charge 0 lies 0.40 eV higher by a hydrogen-like estimate.", "At a charge of +1, it has 1 Si at 1.61 Å, where Se had 1 Be at 2.28 Å, 1 Si at 2.32 Å and 2 Cu at 2.38 Å (of which 2 Cu are now 3.28 Å away and 1 Be is now 3.46 Å away), and lies 0.9 Å off the site. At a charge of −1, it has 1 Be at 1.47 Å and 2 Cu at 2.37 to 2.51 Å, where Se had 1 Be at 2.28 Å, 1 Si at 2.32 Å and 2 Cu at 2.38 Å (of which 1 Si is now 3.12 Å away), and lies 1.1 Å off the site, and 2 Cu atoms have moved 1.3 Å off their sites.", "At a charge of −3 it or the atoms near it can rearrange, but the best such structure that was found misses being stable by 0.66 eV where it comes nearest: it has 1 Be at 1.47 Å and 1 Cu at 2.19 Å, where Se had 1 Be at 2.28 Å, 1 Si at 2.32 Å and 2 Cu at 2.38 Å (of which 1 Cu is now 2.76 Å away and 1 Si is now 3.24 Å away), and lies 1.1 Å off the site, and 2 Cu atoms have moved 1.4 to 1.5 Å off their sites.", "These energies put the crystal 37 meV per atom above its competing phases of other formulas, so it is taken as level with them, which narrows the chemical potentials' range or fixes them.", "The size correction reaches 1.9 eV, so the energy at a charge of −3 is less sure. Only the nearest neighbours are listed, so longer bonds may be left out."], "on_the_method": {"known_error": "Twenty donors' levels were 0.15 eV from measured ones on average, but the seven deeper than 0.1 eV were 0.4 off and the worst 1.4; formation energies were 0.5 eV off for Schottky and Frenkel pairs, nearly all in halides, and a like calculation of neutral oxygen vacancies was 0.8 eV off."}}, "run_times": {"this_property": ["Our DFT code, r²SCAN single point (8 atoms, 75 k-points): 9 s on 4 vCPUs (AMD EPYC).", "Our DFT code, HSE06 single point with band energies (8 atoms, 5×5×5 k-mesh, bands at 5 k-points): 1.8 min on 16 vCPUs (AMD EPYC).", "Our DFT code, r²SCAN single point with band energies (8 atoms, 147 k-points, bands at 4 k-points): 9 s on 4 vCPUs (AMD EPYC).", "Our DFT code, r²SCAN DFPT Γ-point phonons, permittivity and Born charges with their ground state (8 atoms, 147 k-points, 9×9×9 k-mesh for the density and further k-points of its own for the field's response): 55 s on 16 vCPUs (AMD EPYC).", "pydefect, finite-size charge corrections, 20 runs: 2 to 3 s each on 4 vCPUs, summing to 43 s.", "Its runs, timed or not, include those on the perfect crystal, and any on an element, but not those behind its hull of competing phases."]}}